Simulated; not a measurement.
{"formula": "TiNbVMo", "space_group": "F-43m", "property": "magnetocrystalline anisotropy and orbital moments", "method": {"name": "r²SCAN with spin–orbit coupling, in the projected form, by second variation, summed by tetrahedra", "program": "dft", "known_error": "On 20 ferromagnetic metals in our tests, given their measured structures and orders, it had the measured easy direction for 16 and the anisotropy constant within a factor of two for 10, but another order can reverse its sign. r²SCAN has no unique form for spins that can tilt. On 60 random magnets with small cells, in the DFT code but with smearing, older PAW data and coarser k-meshes, the spin–orbit part in its multicollinear form, which we trust less, differed from the projected form's by a median of 21%, and had the other sign for 6. In the projected form, second variation came within 10% of self-consistent runs for 56 of the 58 of those that had both."}, "notes": ["In the calculated order, spins are opposed in half of the V–V pairs at 4.51 Å and in all at 6.38 Å. The real crystal's pattern can be another.", "The anisotropy is for 0 K, and includes the dipolar energy. We haven't tested the orbital moments against measurements.", "The remaining notes are on the crystal's structure and ground state.", "A non-collinear magnetic order, of which none was calculated, may be lower.", "r²SCAN can give a metal moments that are too large, or that the real one lacks, and can choose the wrong order."], "caution": "The crystal's structure or ground state is in some doubt; see the notes after the results.", "structure": {"cell": {"a": 6.379}, "sites": [["Ti", "4a", 0, 0, 0], ["Nb", "4b", 0.5, 0.5, 0.5], ["V", "4c", 0.25, 0.25, 0.25], ["Mo", "4d", 0.75, 0.75, 0.75]], "relaxed_in": "r²SCAN", "starting_structure": "a calculated one from the Alexandria database"}, "values": {"anisotropy_constant_MJ_per_m3": 0.063, "anisotropy_energy_meV_per_magnetic_atom": 0.026, "easy_axis": "[1 −1 1]", "direction_is_clear_of_the_k_point_error": true, "orbital_moments_μB": {"spins along [1 −1 1]": {"Nb": -0.007, "V": -0.036}, "spins along [110]": {"Nb": -0.006, "V": -0.041}}}, "ground_state": {"method": "r²SCAN", "program": "dft", "energy_above_hull_meV_per_atom": 27, "magnetic_order": "antiferromagnetic"}, "notes_on_the_results": {"notes": ["Spin–orbit coupling is added to the collinear state by second variation. In r²SCAN the spin moments within atomic spheres are Nb ±0.10, V ±1.86 μB.", "The easy axis is [1 −1 1]. Spins at right angles to it, along [110], cost 0.0256 meV per magnetic atom more, so K = 0.063 MJ/m³, to within about 0.004 from the k-points and how they are summed. The order has less symmetry than the crystal, and this is for the domain whose spins are reversed by the shortest step along [101] and kept by that along [011].", "In meV per magnetic atom, the energy along [110] less that along [1 −1 1] is made of +0.0376 from spin–orbit coupling in second variation with smearing, +0.0029 from removing the smearing and −0.0148 from the dipolar fields between the atoms (without a sample's shape). Half the change in each element's spin–orbit energy is Ti −0.0010, Nb +0.0478, V +0.0048, Mo −0.0147. That splits what two elements cause together equally between them, and would add up to the first part if second order were exact.", "Orbital moments are means over a site's atoms, projected on orthogonalised (Löwdin) atomic orbitals, in second variation, and positive where parallel to the atom's spin.", "The dipolar part is summed over the spin density of the run without spin–orbit coupling. It leaves out each atom's field on itself, taking an atom to be all the points that lie nearest to it.", "In its projected form, r²SCAN sees the spin density only along the direction that is being tested, so a tilt of the spins away from that direction has no exchange field.", "The finest k-mesh has 3,136 points. The directions' energies are summed on it by tetrahedra, which have no smearing but converge more slowly with the k-mesh. The density, the spin and orbital moments and the elements' shares have a Gaussian smearing of 0.1 eV. The PAW data and the cutoff, of 495 eV, are the defaults of the DFT code.", "The remaining notes are on the crystal's structure and ground state.", "In its magnetic order, a distortion strains the crystal by up to 1.1% and shifts atoms by up to 0.01 Å, which is averaged out in the structure that is given."]}, "run_times": {"this_property": ["r²SCAN single point (8 atoms, 392 k-points, spin-polarised): 13 s on 4 vCPUs (Intel Xeon).", "NumPy and SciPy, dipolar sum over the spin density: 2 s on 4 vCPUs (Intel Xeon).", "r²SCAN single point with force-theorem magnetic anisotropy, continued from the converged state, 2 runs (8 atoms, 392 k-points, spin-polarised): 47 s and 3.3 min (3,136-point k-mesh for the non-self-consistent bands) on 4 vCPUs (Intel Xeon).", "Together these used 17 vCPU-minutes."]}}